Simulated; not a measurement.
{"material": "amorphous SiO₂/largely crystalline HfO₂ with an oxide layer of 50% Ta and 50% V", "family": "dipole layers between amorphous silica and largely crystalline hafnia", "design": {"dopant": "Ta", "codopant": "V", "share": 50}, "added_cations_1e14_per_cm2": {"Ta": 3.63, "V": 3.63}, "method": "Learned potentials made this structure. NEP89 quenched the two films, and PET-MAD relaxed them, and then, with every mass set to 25 u, melted the middle of the stack at 5000 K, held it at 3200 K for 4.5 ps, cooled it to 1400 K in 9 ps and then to 100 K, and relaxed it. r²SCAN at 500 eV (PAW, Γ point, dipole correction) then relaxed it for up to 12 steps, towards 0.12 eV/Å. Atoms tagged 0 stayed where the potentials put them, and those tagged 2 moved as one body. The undoped stacks' and crystalline oxides' values were calculated beforehand in the DFT code, with the same PAW files. A threshold shift is the vacuum step of a blank, which is the same stack with a layer of HfO₂, less this stack's.", "check_against_measurements": "This method missed its check: for six elements, differences between mean shifts were 0.32 V off, where 0.25 was allowed and predicting no change gives 0.44. That supports a large change's direction, and not its size. The other quantities are unchecked. No measured shift was compared for V.", "limits": "There is no silicon channel, gate metal or fixed charge, and the layer was put at the interface by hand. The potentials have no explicit long-range electrostatics. PET-MAD's energies favour large dipoles more than r²SCAN's do, so it probably exaggerates differences between layers. The slab's free faces can set its gap. The melt's height is fixed by an assumed volume for each oxide, which the added thickness mostly repeats.", "note": "This is one small glass. Its step scatters from glass to glass by 0.6 to 1.2 V, depending on the layer, so only the mean of many is a prediction. A state's shares are as the DFT code divides it among the atoms, and another division would give other shares.", "zero_of_the_shifts": "The blank only adds HfO₂ to HfO₂, which should shift nothing, yet its vacuum step lies 0.26 ± 0.05 V from that of the stack with no layer, for an unknown cause. So the zero of these shifts is unsure by about that much, and those from the blank were mostly more negative than the measured ones.", "threshold_shift_of_all_cells_V": {"mean": -0.324, "standard_error": 0.056, "cells": 124, "mean_from_the_stack_with_no_layer": -0.07}, "r2SCAN": {"vacuum_step_hafnia_less_silica_eV": -1.278, "slab_gap_eV": 1.864, "highest_filled_state_shares": {"O": 0.93, "Si": 0.0, "Hf": 0.06, "V": 0.01, "Ta": 0.0}, "lowest_empty_state_shares": {"O": 0.21, "Si": 0.0, "Hf": 0.02, "V": 0.75, "Ta": 0.02}, "threshold_shift_V": -0.348, "largest_force_left_eV_per_angstrom": 0.37, "dopants": {"Ta": {"effective_coordination_number": 4.98, "oxygen_bond_angstrom": 1.94, "share_of_its_oxygens_on_Si": 0.33, "share_of_its_oxygens_on_Hf": 0.28}, "V": {"effective_coordination_number": 4.16, "oxygen_bond_angstrom": 1.75, "share_of_its_oxygens_on_Si": 0.11, "share_of_its_oxygens_on_Hf": 0.56}}, "Si_O_Si_bridges": 44, "oxygens_on_one_Si": 8, "O_O_bonds": 0}, "structure_from_the_learned_potentials": {"cell_angstrom": [10.5, 10.5, 30.0], "elements": "O Si O O O O O O O O O O O Si Si Si O O Si Si O O O O Si Si O Si Si O Si O Si O O O O Si O Si Si O O O Si O O O O O Si O O O O O O O Si O Si O Si O O Si Si Si Si O O O O Hf O O O Hf O O O Hf O O Hf O O Hf Hf O O Hf O O O O Hf O O O O Hf Hf O Hf O Hf Hf O Hf O O O Hf O O Hf O O Hf O O O Hf Hf O Hf O O O O Hf Hf O O Hf O O O O O Hf O O O O V O V O O O O O O O O O O Ta O O Ta O O Ta Ta O O V V O", "tags": "1001100011101111001100100000111001101100011111010110100111100001110011001211212221112211222111111221212222212112122211212211211122122112211122211111111111111111111111111111", "positions_angstrom": [[8.779, 3.999, 19.259], [8.002, 7.991, 6.14], [7.133, 3.147, 7.511], [7.953, 6.469, 9.514], [0.59, 7.26, 14.584], [8.863, 3.274, 5.604], [6.727, 7.056, 5.754], [1.797, 2.548, 8.59], [9.299, 7.951, 12.684], [4.714, 5.438, 12.954], [0.66, 4.258, 9.834], [3.029, 1.208, 6.676], [7.161, 9.312, 12.148], [5.847, 10.29, 12.031], [10.339, 6.572, 15.824], [1.859, 8.14, 10.82], [7.755, 9.486, 5.479], [6.931, 1.698, 5.254], [4.648, 4.836, 11.446], [3.096, 0.18, 13.515], [6.109, 5.636, 7.886], [7.339, 0.576, 7.615], [0.362, 1.636, 10.545], [2.779, 5.827, 8.492], [5.842, 5.8, 6.299], [6.678, 1.872, 8.382], [9.803, 2.257, 8.059], [6.895, 0.259, 6.056], [4.626, 9.02, 9.595], [1.309, 6.72, 10.285], [0.169, 7.169, 13.029], [10.271, 7.116, 8.272], [10.006, 3.238, 6.741], [1.876, 0.307, 12.413], [5.326, 3.365, 11.456], [5.298, 10.439, 6.058], [5.622, 5.688, 10.497], [6.727, 2.561, 11.419], [10.113, 4.796, 7.187], [2.876, 5.554, 6.892], [8.895, 7.682, 8.93], [7.103, 2.102, 9.909], [8.897, 7.233, 15.949], [5.332, 10.161, 10.499], [8.723, 9.118, 11.73], [8.029, 3.4, 11.98], [8.03, 8.326, 7.725], [3.116, 4.795, 10.878], [1.516, 6.285, 6.307], [4.512, 10.036, 12.939], [0.653, 0.235, 11.34], [4.183, 9.732, 8.224], [6.468, 1.258, 12.326], [0.881, 2.665, 6.092], [4.234, 6.1, 6.169], [8.962, 8.727, 10.16], [3.791, 5.928, 15.634], [3.418, 8.327, 10.443], [1.956, 5.311, 9.84], [3.01, 3.944, 6.699], [10.464, 6.344, 6.848], [6.355, 4.455, 5.484], [4.367, 0.51, 7.262], [10.192, 5.603, 12.685], [1.096, 9.503, 10.343], [6.344, 6.419, 9.274], [2.219, 2.569, 7.01], [7.271, 3.165, 5.898], [0.398, 2.686, 9.323], [5.7, 7.894, 9.209], [9.401, 7.14, 5.842], [5.075, 1.674, 8.164], [2.114, 7.484, 19.182], [9.16, 10.171, 24.318], [7.477, 2.174, 21.121], [9.769, 1.508, 18.816], [5.659, 8.708, 22.924], [8.996, 5.818, 20.685], [2.16, 0.931, 22.738], [2.16, 3.456, 22.926], [7.41, 0.965, 24.693], [3.656, 3.609, 19.26], [0.016, 3.4, 17.226], [3.67, 4.685, 21.029], [7.409, 7.589, 23.214], [3.908, 6.215, 24.685], [7.571, 10.111, 20.778], [5.424, 5.828, 20.621], [2.16, 10.173, 24.319], [3.911, 9.023, 24.745], [9.158, 0.925, 22.735], [4.054, 8.583, 19.421], [1.894, 3.451, 15.201], [0.279, 4.752, 20.818], [2.098, 2.242, 19.246], [6.149, 7.38, 14.712], [9.416, 0.505, 20.58], [3.91, 0.965, 24.689], [2.16, 8.706, 22.927], [5.694, 9.813, 19.1], [5.66, 6.182, 22.732], [2.093, 5.985, 20.64], [3.91, 2.34, 23.218], [9.16, 3.451, 22.929], [5.66, 4.924, 24.314], [7.407, 3.775, 24.744], [3.908, 7.592, 23.216], [0.343, 3.306, 19.374], [7.409, 9.023, 24.741], [2.824, 6.247, 17.398], [4.108, 2.038, 20.787], [0.411, 3.772, 24.744], [1.1, 0.969, 16.692], [5.661, 10.174, 24.318], [9.161, 8.702, 22.926], [0.407, 6.213, 24.694], [5.764, 0.685, 20.556], [3.831, 7.298, 21.104], [9.163, 6.175, 22.733], [2.353, 0.694, 20.539], [2.154, 6.18, 22.735], [3.91, 3.774, 24.744], [1.834, 4.745, 18.921], [0.208, 8.231, 19.173], [0.409, 7.586, 23.219], [7.573, 7.39, 21.119], [7.386, 8.558, 19.386], [5.209, 3.578, 15.052], [0.41, 9.022, 24.746], [7.409, 6.216, 24.685], [3.857, 0.987, 16.552], [2.159, 4.924, 24.317], [7.408, 2.338, 23.219], [0.333, 7.269, 21.039], [9.05, 7.056, 19.056], [0.41, 2.337, 23.218], [5.66, 3.457, 22.923], [4.017, 5.803, 18.852], [9.032, 0.344, 16.306], [0.335, 2.011, 21.081], [5.662, 0.931, 22.737], [9.16, 4.923, 24.318], [0.408, 0.963, 24.689], [7.241, 4.814, 21.015], [0.778, 6.472, 17.103], [6.94, 8.392, 17.291], [0.259, 3.434, 15.615], [3.408, 1.692, 13.973], [7.227, 3.3, 19.739], [3.563, 3.681, 17.238], [2.836, 10.232, 18.747], [6.532, 1.928, 18.963], [7.448, 5.049, 14.074], [9.182, 9.632, 18.836], [6.488, 5.728, 16.548], [3.976, 9.982, 20.95], [3.426, 8.287, 17.198], [2.625, 9.833, 14.839], [0.738, 9.2, 17.368], [3.699, 2.636, 15.656], [1.478, 7.892, 12.387], [5.703, 4.15, 19.348], [2.543, 10.007, 16.779], [0.634, 9.914, 20.452], [5.752, 7.367, 19.382], [5.369, 5.525, 14.763], [8.924, 4.328, 13.38], [9.657, 2.806, 14.338], [10.045, 5.038, 15.228], [7.136, 7.235, 16.132], [10.124, 0.287, 17.432], [9.69, 10.407, 11.984]]}, "structure_after_r2SCAN": {"cell_angstrom": [10.5, 10.5, 30.0], "elements": "O Si O O O O O O O O O O O Si Si Si O O Si Si O O O O Si Si O Si Si O Si O Si O O O O Si O Si Si O O O Si O O O O O Si O O O O O O O Si O Si O Si O O Si Si Si Si O O O O Hf O O O Hf O O O Hf O O Hf O O Hf Hf O O Hf O O O O Hf O O O O Hf Hf O Hf O Hf Hf O Hf O O O Hf O O Hf O O Hf O O O Hf Hf O Hf O O O O Hf Hf O O Hf O O O O O Hf O O O O V O V O O O O O O O O O O Ta O O Ta O O Ta Ta O O V V O", "tags": "1001100011101111001100100000111001101100011111010110100111100001110011001211212221112211222111111221212222212112122211212211211122122112211122211111111111111111111111111111", "positions_angstrom": [[8.548, 4.234, 19.166], [8.002, 7.991, 6.14], [7.133, 3.147, 7.511], [7.948, 6.48, 9.519], [0.46, 7.212, 14.51], [8.863, 3.274, 5.604], [6.727, 7.056, 5.754], [1.797, 2.548, 8.59], [9.224, 7.927, 12.626], [4.71, 5.466, 12.911], [0.654, 4.271, 9.81], [3.029, 1.208, 6.676], [7.144, 9.352, 12.117], [5.814, 10.311, 12.044], [10.266, 6.396, 15.708], [1.842, 8.153, 10.809], [7.755, 9.486, 5.479], [6.931, 1.698, 5.254], [4.634, 4.838, 11.412], [3.088, 0.302, 13.503], [6.109, 5.636, 7.886], [7.339, 0.576, 7.615], [0.336, 1.66, 10.54], [2.779, 5.827, 8.492], [5.842, 5.8, 6.299], [6.678, 1.872, 8.382], [9.803, 2.257, 8.059], [6.895, 0.259, 6.056], [4.614, 9.022, 9.601], [1.298, 6.736, 10.262], [0.089, 7.128, 12.951], [10.271, 7.116, 8.272], [10.006, 3.238, 6.741], [1.886, 0.433, 12.391], [5.305, 3.37, 11.42], [5.298, 10.439, 6.058], [5.596, 5.696, 10.464], [6.711, 2.568, 11.416], [10.113, 4.796, 7.187], [2.876, 5.554, 6.892], [8.895, 7.682, 8.93], [7.092, 2.087, 9.91], [8.869, 7.134, 16.022], [5.276, 10.169, 10.523], [8.705, 9.138, 11.705], [7.998, 3.383, 11.994], [8.03, 8.326, 7.725], [3.094, 4.802, 10.878], [1.516, 6.285, 6.307], [4.479, 10.081, 12.976], [0.652, 0.27, 11.335], [4.183, 9.732, 8.224], [6.418, 1.277, 12.329], [0.881, 2.665, 6.092], [4.234, 6.1, 6.169], [8.969, 8.757, 10.134], [3.797, 6.129, 15.518], [3.406, 8.314, 10.436], [1.947, 5.322, 9.834], [3.01, 3.944, 6.699], [10.464, 6.344, 6.848], [6.355, 4.455, 5.484], [4.367, 0.51, 7.262], [10.119, 5.574, 12.596], [1.125, 9.547, 10.343], [6.342, 6.435, 9.268], [2.219, 2.569, 7.01], [7.271, 3.165, 5.898], [0.391, 2.7, 9.315], [5.707, 7.915, 9.213], [9.401, 7.14, 5.842], [5.075, 1.674, 8.164], [1.854, 7.701, 19.087], [8.958, 10.386, 24.247], [7.383, 2.377, 21.03], [9.526, 1.755, 18.701], [5.458, 8.923, 22.854], [8.805, 6.034, 20.619], [1.958, 1.146, 22.667], [1.959, 3.671, 22.855], [7.209, 1.18, 24.623], [3.496, 3.785, 19.259], [-0.112, 3.659, 17.205], [3.505, 4.887, 20.981], [7.207, 7.804, 23.143], [3.706, 6.431, 24.614], [7.319, 10.306, 20.726], [5.25, 6.085, 20.556], [1.958, 10.388, 24.248], [3.709, 9.238, 24.674], [8.956, 1.14, 22.664], [3.822, 8.748, 19.313], [1.744, 3.429, 15.137], [0.069, 5.01, 20.713], [1.908, 2.422, 19.168], [6.243, 7.434, 14.649], [9.114, 0.811, 20.53], [3.708, 1.18, 24.618], [1.958, 8.921, 22.856], [5.458, 10.015, 19.003], [5.459, 6.397, 22.662], [1.929, 6.21, 20.545], [3.708, 2.556, 23.148], [8.958, 3.666, 22.858], [5.458, 5.14, 24.244], [7.205, 3.99, 24.673], [3.707, 7.807, 23.145], [0.165, 3.535, 19.289], [7.207, 9.238, 24.67], [2.735, 6.162, 17.25], [3.881, 2.249, 20.765], [0.209, 3.987, 24.673], [0.48, 1.344, 16.327], [5.459, 10.389, 24.247], [8.96, 8.917, 22.855], [0.205, 6.428, 24.623], [5.526, 0.869, 20.484], [3.642, 7.533, 21.032], [8.962, 6.39, 22.662], [2.117, 0.901, 20.489], [1.952, 6.395, 22.664], [3.709, 3.99, 24.673], [1.704, 4.888, 18.928], [0.042, 8.55, 19.228], [0.208, 7.801, 23.148], [7.288, 7.543, 21.031], [7.16, 8.761, 19.306], [5.11, 3.713, 15.148], [0.209, 9.237, 24.675], [7.208, 6.431, 24.615], [3.431, 1.237, 16.652], [1.958, 5.139, 24.246], [7.207, 2.553, 23.149], [0.149, 7.516, 21.006], [8.91, 7.336, 19.052], [0.208, 2.552, 23.147], [5.458, 3.672, 22.853], [3.758, 6.111, 18.9], [8.427, 0.548, 16.424], [0.098, 2.264, 20.997], [5.461, 1.146, 22.666], [8.958, 5.138, 24.247], [0.206, 1.178, 24.619], [7.046, 4.972, 20.976], [0.786, 6.403, 16.924], [6.911, 8.54, 17.216], [0.163, 3.055, 15.688], [3.477, 1.797, 13.986], [7.014, 3.566, 19.693], [3.349, 4.055, 17.173], [2.495, 10.377, 18.701], [6.214, 2.176, 18.974], [7.357, 5.04, 14.062], [8.947, 9.899, 18.801], [6.403, 5.842, 16.553], [3.745, 10.195, 20.843], [3.257, 8.501, 17.11], [2.482, 10.028, 14.821], [0.468, 9.531, 17.263], [3.531, 2.807, 15.634], [1.403, 7.902, 12.359], [5.514, 4.45, 19.247], [2.307, 10.072, 16.745], [0.355, 10.197, 20.47], [5.552, 7.575, 19.246], [5.378, 5.602, 14.694], [8.886, 4.326, 13.427], [9.515, 2.719, 14.349], [9.931, 4.909, 15.131], [7.131, 7.301, 16.126], [9.676, 0.51, 17.372], [9.708, 10.396, 11.995]]}, "run_times": ["melt and quench of 2 cells with the learned potential PET-MAD, 64 runs (172 atoms): 1,992 to 7,139 s each on 4 vCPUs (AMD EPYC, Intel Xeon).", "r²SCAN relaxation, 128 runs (172 atoms): 123 to 1,000 s each on 16 vCPUs (AMD EPYC, Intel Xeon).", "HSE06 single point, 4 runs (172 atoms): 624 to 1,039 s each on 16 vCPUs (AMD EPYC, Intel Xeon)."]}